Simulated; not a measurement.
{"material": "amorphous SiO₂/largely crystalline HfO₂ with an oxide layer of 50% Ga and 50% Nb", "family": "dipole layers between amorphous silica and largely crystalline hafnia", "design": {"dopant": "Ga", "codopant": "Nb", "share": 50}, "added_cations_1e14_per_cm2": {"Ga": 3.63, "Nb": 3.63}, "method": "Learned potentials made this structure. NEP89 quenched the two films, and PET-MAD relaxed them, and then, with every mass set to 25 u, melted the middle of the stack at 5000 K, held it at 3200 K for 4.5 ps, cooled it to 1400 K in 9 ps and then to 100 K, and relaxed it. r²SCAN at 500 eV (PAW, Γ point, dipole correction) then relaxed it for up to 12 steps, towards 0.12 eV/Å. Atoms tagged 0 stayed where the potentials put them, and those tagged 2 moved as one body. The undoped stacks' and crystalline oxides' values were calculated beforehand in the DFT code, with the same PAW files. A threshold shift is the vacuum step of a blank, which is the same stack with a layer of HfO₂, less this stack's.", "check_against_measurements": "This method missed its check: for six elements, differences between mean shifts were 0.32 V off, where 0.25 was allowed and predicting no change gives 0.44. That supports a large change's direction, and not its size. The other quantities are unchecked. No measured shift was compared for Ga. No measured shift was compared for Nb.", "limits": "There is no silicon channel, gate metal or fixed charge, and the layer was put at the interface by hand. The potentials have no explicit long-range electrostatics. PET-MAD's energies favour large dipoles more than r²SCAN's do, so it probably exaggerates differences between layers. The slab's free faces can set its gap. The melt's height is fixed by an assumed volume for each oxide, which the added thickness mostly repeats.", "note": "This is one small glass. Its step scatters from glass to glass by 0.6 to 1.2 V, depending on the layer, so only the mean of many is a prediction. A state's shares are as the DFT code divides it among the atoms, and another division would give other shares.", "zero_of_the_shifts": "The blank only adds HfO₂ to HfO₂, which should shift nothing, yet its vacuum step lies 0.26 ± 0.05 V from that of the stack with no layer, for an unknown cause. So the zero of these shifts is unsure by about that much, and those from the blank were mostly more negative than the measured ones. This layer's mean shift is negative from the blank and positive from the stack with no layer, so the calculation doesn't show which way it moves a threshold.", "threshold_shift_of_all_cells_V": {"mean": -0.053, "standard_error": 0.07, "cells": 127, "mean_from_the_stack_with_no_layer": 0.209}, "r2SCAN": {"vacuum_step_hafnia_less_silica_eV": -1.646, "slab_gap_eV": 3.561, "highest_filled_state_shares": {"O": 0.93, "Si": 0.0, "Hf": 0.01, "Ga": 0.0, "Nb": 0.05}, "lowest_empty_state_shares": {"O": 0.31, "Si": 0.0, "Hf": 0.03, "Ga": 0.01, "Nb": 0.64}, "threshold_shift_V": 0.544, "largest_force_left_eV_per_angstrom": 0.095, "dopants": {"Ga": {"effective_coordination_number": 3.85, "oxygen_bond_angstrom": 1.84, "share_of_its_oxygens_on_Si": 0.42, "share_of_its_oxygens_on_Hf": 0.25}, "Nb": {"effective_coordination_number": 4.28, "oxygen_bond_angstrom": 1.901, "share_of_its_oxygens_on_Si": 0.19, "share_of_its_oxygens_on_Hf": 0.31}}, "Si_O_Si_bridges": 44, "oxygens_on_one_Si": 8, "O_O_bonds": 0}, "structure_from_the_learned_potentials": {"cell_angstrom": [10.5, 10.5, 29.0], "elements": "O Si O Si O O Si Si O Si O Si O O O O Si O O O O Si Si O O O Si O O O O O Si O O O O Si O O O O Si O O Si Si Si O O O Si O O Si O O O O O O Si Si O O O O O Si Si Si Si O O O O O Hf O Hf O Hf O O O O Hf O O O Hf O O O Hf Hf O O O O O Hf O O O Hf O O O O O Hf Hf Hf Hf Hf Hf O O Hf O O O O Hf Hf O Hf O O Hf O Hf O O O O Hf Hf Hf O O O O O Ga Nb O O Nb Ga O O O O Ga O Ga O Nb O Nb O O O O O O", "tags": "110001111000001110101000011001101010100010010100000011001001111111111100121211121111221212211211111221221222122112122122212212122222111122121211111111111111111111111111", "positions_angstrom": [[2.149, 10.494, 12.91], [6.639, 2.219, 11.036], [5.775, 4.204, 5.43], [0.482, 7.724, 6.073], [7.397, 4.171, 7.439], [2.638, 3.756, 9.878], [5.455, 10.2, 10.725], [1.762, 10.249, 14.482], [6.743, 3.62, 11.837], [7.151, 4.893, 5.993], [1.87, 5.605, 8.308], [2.647, 4.184, 8.319], [4.549, 8.046, 6.331], [10.038, 4.964, 7.304], [6.849, 2.583, 9.483], [7.455, 5.272, 10.002], [6.452, 6.488, 9.678], [0.224, 9.252, 5.528], [7.522, 7.725, 9.673], [6.677, 8.81, 7.444], [5.324, 1.282, 11.145], [1.114, 0.074, 5.981], [10.056, 5.0, 5.673], [2.691, 8.866, 8.234], [0.391, 0.531, 7.349], [2.672, 6.586, 10.9], [2.525, 3.877, 11.513], [0.072, 7.45, 7.648], [1.223, 1.496, 5.2], [0.076, 6.246, 9.925], [0.163, 1.429, 11.962], [8.544, 4.627, 5.169], [2.558, 9.5, 9.734], [0.797, 4.043, 5.193], [2.621, 2.36, 12.037], [3.434, 2.932, 5.484], [6.636, 10.156, 9.612], [5.918, 7.465, 6.962], [4.088, 4.281, 7.583], [10.306, 6.548, 5.191], [4.08, 7.087, 13.08], [8.363, 1.619, 7.534], [0.286, 5.98, 8.329], [1.191, 4.558, 12.124], [2.669, 10.062, 6.034], [8.044, 4.498, 11.306], [9.507, 0.617, 8.157], [7.537, 9.067, 8.789], [5.611, 6.534, 8.254], [2.092, 7.518, 6.021], [8.942, 9.605, 8.261], [4.738, 3.371, 6.387], [7.953, 1.386, 11.545], [9.818, 1.195, 9.609], [7.131, 2.637, 7.924], [1.788, 3.089, 7.446], [9.238, 3.463, 10.832], [5.706, 2.26, 7.157], [6.842, 6.506, 6.025], [8.675, 5.415, 12.447], [1.336, 8.628, 10.387], [9.422, 1.854, 11.012], [4.037, 6.231, 11.728], [5.341, 6.57, 10.846], [3.869, 4.651, 12.017], [2.077, 0.483, 10.24], [2.152, 7.082, 15.196], [4.1, 9.459, 10.258], [1.744, 1.054, 11.744], [1.148, 7.09, 10.839], [1.808, 2.898, 5.809], [3.081, 8.616, 6.669], [2.169, 7.93, 20.142], [2.118, 8.9, 23.827], [9.187, 2.604, 20.045], [5.618, 8.898, 23.823], [1.411, 7.409, 17.884], [0.501, 6.677, 19.668], [9.308, 7.823, 19.644], [3.869, 2.501, 23.389], [0.142, 2.493, 17.872], [3.801, 1.52, 19.656], [0.224, 5.211, 18.181], [2.964, 9.51, 15.259], [3.871, 3.97, 21.999], [7.371, 3.969, 22.008], [5.609, 3.995, 18.283], [2.127, 6.458, 23.772], [5.648, 7.865, 20.076], [0.368, 3.973, 22.011], [7.368, 2.496, 23.394], [8.541, 9.54, 12.156], [5.682, 0.11, 20.173], [9.118, 6.456, 23.779], [3.941, 6.686, 19.712], [0.362, 1.322, 19.656], [3.861, 0.062, 18.275], [7.596, 2.718, 18.124], [2.142, 5.323, 20.071], [2.122, 3.649, 23.819], [7.373, 1.244, 21.808], [5.559, 9.297, 18.626], [3.877, 6.499, 21.813], [0.361, 1.247, 21.813], [8.834, 2.588, 15.786], [5.621, 5.088, 22.296], [0.366, 9.219, 22.014], [7.372, 6.497, 21.817], [3.972, 5.279, 18.242], [3.867, 9.219, 22.007], [9.117, 3.648, 23.827], [9.108, 4.033, 18.62], [2.274, 4.098, 18.325], [3.87, 7.75, 23.4], [2.266, 9.206, 18.588], [0.368, 7.752, 23.407], [9.119, 5.089, 22.303], [2.132, 0.119, 20.18], [5.62, 1.205, 23.759], [7.369, 7.749, 23.404], [3.868, 1.244, 21.808], [8.965, 0.057, 19.982], [7.371, 9.216, 22.009], [5.62, 6.455, 23.773], [8.984, 9.285, 18.255], [0.367, 2.501, 23.397], [3.831, 2.829, 18.069], [5.62, 10.332, 22.29], [0.371, 6.5, 21.822], [9.117, 8.9, 23.831], [2.117, 10.336, 22.296], [5.616, 3.647, 23.82], [7.378, 6.695, 19.664], [3.989, 8.093, 18.198], [1.913, 4.65, 16.42], [9.115, 5.35, 20.188], [2.117, 1.209, 23.764], [9.117, 10.336, 22.297], [7.364, 1.462, 19.719], [2.122, 5.089, 22.297], [1.98, 2.588, 19.754], [9.115, 1.206, 23.77], [0.462, 10.202, 18.311], [5.666, 5.342, 20.105], [5.632, 2.633, 19.79], [10.382, 5.403, 13.049], [0.958, 6.228, 16.24], [1.226, 1.056, 15.272], [5.754, 8.816, 14.61], [7.058, 9.616, 13.538], [9.552, 8.98, 15.529], [8.42, 8.313, 14.276], [5.888, 9.451, 12.079], [7.061, 0.699, 14.578], [0.387, 7.179, 12.31], [9.795, 8.539, 12.864], [9.14, 0.054, 16.433], [10.339, 1.566, 16.284], [7.411, 5.229, 18.225], [7.282, 1.688, 16.274], [10.294, 5.753, 14.832], [4.054, 7.789, 14.848], [0.403, 9.257, 14.286], [7.011, 0.304, 17.894], [5.951, 2.902, 16.339], [4.765, 6.69, 15.948], [7.237, 8.212, 18.187], [9.728, 7.879, 16.9]]}, "structure_after_r2SCAN": {"cell_angstrom": [10.5, 10.5, 29.0], "elements": "O Si O Si O O Si Si O Si O Si O O O O Si O O O O Si Si O O O Si O O O O O Si O O O O Si O O O O Si O O Si Si Si O O O Si O O Si O O O O O O Si Si O O O O O Si Si Si Si O O O O O Hf O Hf O Hf O O O O Hf O O O Hf O O O Hf Hf O O O O O Hf O O O Hf O O O O O Hf Hf Hf Hf Hf Hf O O Hf O O O O Hf Hf O Hf O O Hf O Hf O O O O Hf Hf Hf O O O O O Ga Nb O O Nb Ga O O O O Ga O Ga O Nb O Nb O O O O O O", "tags": "110001111000001110101000011001101010100010010100000011001001111111111100121211121111221212211211111221221222122112122122212212122222111122121211111111111111111111111111", "positions_angstrom": [[2.257, 10.299, 12.823], [6.717, 2.162, 11.049], [5.775, 4.204, 5.43], [0.482, 7.724, 6.073], [7.397, 4.171, 7.439], [2.668, 3.643, 9.83], [5.508, 10.157, 10.815], [2.063, 9.913, 14.397], [6.861, 3.555, 11.865], [7.151, 4.893, 5.993], [1.87, 5.605, 8.308], [2.647, 4.184, 8.319], [4.549, 8.046, 6.331], [10.038, 4.964, 7.304], [6.881, 2.558, 9.492], [7.562, 5.244, 10.04], [6.528, 6.431, 9.648], [0.224, 9.252, 5.528], [7.567, 7.684, 9.616], [6.677, 8.81, 7.444], [5.385, 1.251, 11.179], [1.114, 0.074, 5.981], [10.056, 5.0, 5.673], [2.691, 8.866, 8.234], [0.391, 0.531, 7.349], [2.778, 6.385, 10.805], [2.624, 3.699, 11.46], [0.072, 7.45, 7.648], [1.223, 1.496, 5.2], [0.099, 6.189, 9.932], [0.217, 1.294, 11.98], [8.544, 4.627, 5.169], [2.618, 9.405, 9.766], [0.797, 4.043, 5.193], [2.706, 2.191, 12.002], [3.434, 2.932, 5.484], [6.656, 10.11, 9.666], [5.918, 7.465, 6.962], [4.088, 4.281, 7.583], [10.306, 6.548, 5.191], [4.105, 6.816, 13.035], [8.363, 1.619, 7.534], [0.286, 5.98, 8.329], [1.305, 4.387, 12.06], [2.669, 10.062, 6.034], [8.15, 4.446, 11.34], [9.507, 0.617, 8.157], [7.537, 9.067, 8.789], [5.611, 6.534, 8.254], [2.092, 7.518, 6.021], [8.942, 9.605, 8.261], [4.738, 3.371, 6.387], [8.022, 1.29, 11.544], [9.862, 1.167, 9.606], [7.131, 2.637, 7.924], [1.788, 3.089, 7.446], [9.324, 3.388, 10.87], [5.706, 2.26, 7.157], [6.842, 6.506, 6.025], [8.823, 5.321, 12.502], [1.461, 8.473, 10.46], [9.49, 1.776, 11.031], [4.126, 6.026, 11.646], [5.435, 6.476, 10.836], [4.003, 4.441, 11.908], [2.065, 0.37, 10.212], [2.447, 6.713, 15.426], [4.154, 9.406, 10.329], [1.793, 0.909, 11.733], [1.261, 6.915, 10.842], [1.808, 2.898, 5.809], [3.081, 8.616, 6.669], [2.755, 7.083, 20.348], [2.706, 8.047, 23.991], [9.757, 1.771, 20.2], [6.207, 8.045, 23.987], [1.847, 6.689, 18.107], [1.081, 5.824, 19.843], [9.901, 6.986, 19.759], [4.458, 1.648, 23.553], [0.71, 1.764, 18.047], [4.336, 0.727, 19.816], [0.718, 4.463, 18.298], [3.317, 9.152, 15.039], [4.46, 3.117, 22.162], [7.959, 3.116, 22.171], [6.166, 3.203, 18.516], [2.716, 5.604, 23.935], [6.237, 7.026, 20.193], [0.956, 3.12, 22.174], [7.956, 1.643, 23.557], [8.68, 9.234, 12.131], [6.279, -0.76, 20.341], [9.706, 5.603, 23.942], [4.521, 5.869, 19.878], [0.933, 0.546, 19.817], [4.402, -0.733, 18.444], [8.081, 1.978, 18.376], [2.719, 4.478, 20.185], [2.71, 2.796, 23.983], [7.961, 0.391, 21.971], [6.119, 8.502, 18.757], [4.465, 5.646, 21.976], [0.949, 0.394, 21.976], [9.285, 1.983, 16.077], [6.21, 4.235, 22.459], [0.954, 8.366, 22.177], [7.96, 5.644, 21.98], [4.557, 4.513, 18.368], [4.455, 8.366, 22.17], [9.705, 2.795, 23.991], [9.663, 3.231, 18.783], [2.841, 3.344, 18.382], [4.458, 6.897, 23.563], [2.821, 8.39, 18.818], [0.956, 6.899, 23.57], [9.707, 4.236, 22.466], [2.7, -0.695, 20.368], [6.208, 0.352, 23.923], [7.957, 6.896, 23.567], [4.456, 0.391, 21.971], [9.512, -0.774, 20.1], [7.959, 8.363, 22.172], [6.208, 5.602, 23.936], [9.647, 8.462, 18.402], [0.955, 1.648, 23.561], [4.387, 2.055, 18.237], [6.208, 9.479, 22.454], [0.959, 5.646, 21.985], [9.705, 8.047, 23.995], [2.705, 9.483, 22.46], [6.204, 2.794, 23.983], [7.973, 5.912, 19.818], [4.526, 7.296, 18.392], [2.438, 4.106, 16.546], [9.702, 4.518, 20.363], [2.705, 0.356, 23.927], [9.705, 9.483, 22.46], [7.898, 0.63, 19.889], [2.71, 4.236, 22.461], [2.537, 1.79, 19.872], [9.703, 0.353, 23.934], [1.055, 9.442, 18.47], [6.243, 4.505, 20.284], [6.154, 1.789, 20.002], [10.543, 5.168, 13.083], [1.356, 5.624, 16.354], [1.609, 0.67, 15.3], [6.063, 8.274, 14.545], [7.282, 9.233, 13.557], [9.961, 8.407, 15.564], [8.766, 7.966, 14.278], [5.999, 9.468, 12.186], [7.466, 0.164, 14.761], [0.583, 6.94, 12.35], [10.016, 8.335, 12.855], [9.636, -0.605, 16.652], [10.782, 0.933, 16.445], [7.984, 4.485, 18.387], [7.728, 1.035, 16.488], [10.751, 5.178, 14.884], [4.306, 7.368, 14.822], [0.693, 8.935, 14.264], [7.391, -0.371, 17.997], [6.448, 2.289, 16.551], [5.027, 6.224, 15.871], [7.85, 7.491, 18.356], [10.282, 7.212, 16.857]]}, "run_times": ["melt and quench of 2 cells with the learned potential PET-MAD, 64 runs (168 atoms): 3,096 to 5,842 s each on 4 vCPUs (AMD EPYC, Intel Xeon).", "r²SCAN relaxation, 127 runs (168 atoms): 116 to 860 s each on 16 vCPUs (AMD EPYC, Intel Xeon).", "HSE06 single point, 4 runs (168 atoms): 423 to 811 s each on 16 vCPUs (AMD EPYC, Intel Xeon)."]}